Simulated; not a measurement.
{"material": "amorphous HfO₂ on GaSb", "family": "amorphous insulators on silicon, germanium and other cubic channels", "design": {"channel": "GaSb", "host": "Hf", "guest": null, "share": 0.3, "nitrogen": 0}, "what": "one periodic stack of amorphous HfO₂ and GaSb(001), with two interfaces", "formula": "Ga48Hf50O112Sb40", "method": "A stack is periodic, with two abrupt interfaces on GaSb(001), and has no native oxide, interlayer, hydrogen or fixed charge. Both of the channel's faces end in Ga. The insulator has just enough extra anions to take the electrons of the faces' cut bonds. The insulator was melted and quenched between the faces by the learned potential PET-MAD, with every mass set to 25 u, under restraints that keep the channel whole, its back bonds free of anions, the anions apart and the film unpolarised. Then r²SCAN relaxed it for up to about eight steps at one k-point, with the channel's inner planes held, and lined up the two sides by the potentials at their atoms. The insulator's edges are medians over 6 cells of the glass alone, which PET-MAD quenched and r²SCAN relaxed. They are from PBE0 with 1/ε∞ of exact exchange, in one snapshot of PET-MAD's zero-point and 300 K vibrations. The channel's edges are HSE06's at r²SCAN's lattice, with the valence edge raised as spin–orbit coupling raises r²SCAN's. The code is our DFT code, but for the channel's lattice and spin–orbit shift and the glass's ε∞, which are VASP's.", "check_against_measurements": {"summary": "This method failed its check, against internal photoemission from one group on 12 channels and photoemission from seven groups on silicon. Between channels, a change in the insulator's conduction edge over the channel's valence edge was 0.68 eV off (root mean square), where 0.5 was allowed and predicting no change gives 0.70. A change of insulator was 0.69 eV off for electrons, against 0.64, and 0.87 for holes, against 0.92. Without silica, both were about twice as far off as predicting no change. Against internal photoemission, the conduction edges of insulators other than silica lay 0.5 eV too low on silicon, on average, and 0.5 eV too high on germanium. Barriers for holes were 0.7 eV too high on average, and Al₂O₃'s and HfO₂'s on silicon 0.9 to 2.3 eV too high. Nine of the alloy channels weren't compared, SiGe among them. The channel's gap, which the barrier for electrons subtracts, is unchecked, as are the density, the permittivity and the bonds.", "properties": {}}, "caveats": ["The potential feels no long-range field, and it sets where the ions near the interface end up, and so the interface's dipole. Melting eight pairs again in r²SCAN moved their mean barriers by up to 0.7 eV, and the standard errors leave that out.", "A stack has a gap if r²SCAN gives it over 0.3 eV at its one k-point. The others are averaged in, and the mean is unsound if they are the majority.", "By our own rule, a cell is partly crystallised if its cations' strongest Bragg peak is over half a perfect crystal's. Glassy ones have 0.15 to 0.4 of it, and some lie between.", "The hybrid's gaps of these glasses can miss those of real films by about 2 eV either way. Silica's is 9.9 eV against a measured 8.9 (Afanas'ev and Stesmans, 2000)."], "this_stack": {"electron_barrier_ev": 2.455, "hole_barrier_ev": 3.263, "r2scan_gap_at_one_k_point_ev": 1.187}, "mean_of_all_stacks": {"electron_barrier_ev": 2.408, "hole_barrier_ev": 3.308, "percent_with_a_gap": 100.0}, "partly_crystallised": false, "strongest_bragg_peak_of_the_cations": 0.274, "mean_atom_of_the_channel_faces": {"bonds_to_insulator_anions": 2.062, "bonds_to_insulator_cations": 0.188, "bonds_along_the_face": 0.0, "share_with_under_four_bonds": 0.062}, "largest_force_left_ev_angstrom": 0.403, "quench_ps": 13.8, "structure_from_learned_potential": {"lattice_angstrom": [[12.272, 0.0, 0.0], [0.0, 12.272, 0.0], [0.0, 0.0, 32.072]], "sites_fractional": [["Ga", 0.9686, 0.9993, 0.4725], ["Ga", 0.2617, 0.2607, 0.4724], ["Ga", 0.0239, 0.5195, 0.4833], ["Ga", 0.2161, 0.734, 0.4774], ["Ga", 0.5151, 0.0045, 0.4806], ["Ga", 0.7004, 0.2199, 0.4749], ["Ga", 0.4852, 0.4582, 0.4725], ["Ga", 0.7601, 0.785, 0.4776], ["Sb", 0.12, 0.3794, 0.4315], ["Sb", 0.372, 0.1124, 0.4321], ["Sb", 0.1158, 0.8803, 0.4305], ["Sb", 0.3748, 0.6247, 0.4353], ["Sb", 0.6231, 0.3673, 0.4234], ["Sb", 0.8638, 0.1389, 0.429], ["Sb", 0.6185, 0.8765, 0.4279], ["Sb", 0.8681, 0.6234, 0.4371], ["Ga", 0.9996, 0.2545, 0.3826], ["Ga", 0.2473, 0.9966, 0.3828], ["Ga", 0.9939, 0.7446, 0.3848], ["Ga", 0.2507, 0.5028, 0.3841], ["Ga", 0.4895, 0.2394, 0.3815], ["Ga", 0.7492, 0.0004, 0.3822], ["Ga", 0.4946, 0.7459, 0.3834], ["Ga", 0.7546, 0.5043, 0.3831], ["Sb", 0.125, 0.125, 0.3348], ["Sb", 0.375, 0.375, 0.3348], ["Sb", 0.125, 0.625, 0.3348], ["Sb", 0.375, 0.875, 0.3348], ["Sb", 0.625, 0.125, 0.3348], ["Sb", 0.875, 0.375, 0.3348], ["Sb", 0.625, 0.625, 0.3348], ["Sb", 0.875, 0.875, 0.3348], ["Ga", 0.0, 0.0, 0.287], ["Ga", 0.25, 0.25, 0.287], ["Ga", 0.0, 0.5, 0.287], ["Ga", 0.25, 0.75, 0.287], ["Ga", 0.5, 0.0, 0.287], ["Ga", 0.75, 0.25, 0.287], ["Ga", 0.5, 0.5, 0.287], ["Ga", 0.75, 0.75, 0.287], ["Sb", 0.125, 0.375, 0.2391], ["Sb", 0.375, 0.125, 0.2391], ["Sb", 0.125, 0.875, 0.2391], ["Sb", 0.375, 0.625, 0.2391], ["Sb", 0.625, 0.375, 0.2391], ["Sb", 0.875, 0.125, 0.2391], ["Sb", 0.625, 0.875, 0.2391], ["Sb", 0.875, 0.625, 0.2391], ["Ga", 0.0, 0.25, 0.1913], ["Ga", 0.25, 0.0, 0.1913], ["Ga", 0.0, 0.75, 0.1913], ["Ga", 0.25, 0.5, 0.1913], ["Ga", 0.5, 0.25, 0.1913], ["Ga", 0.75, 0.0, 0.1913], ["Ga", 0.5, 0.75, 0.1913], ["Ga", 0.75, 0.5, 0.1913], ["Sb", 0.125, 0.125, 0.1435], ["Sb", 0.375, 0.375, 0.1435], ["Sb", 0.125, 0.625, 0.1435], ["Sb", 0.375, 0.875, 0.1435], ["Sb", 0.625, 0.125, 0.1435], ["Sb", 0.875, 0.375, 0.1435], ["Sb", 0.625, 0.625, 0.1435], ["Sb", 0.875, 0.875, 0.1435], ["Ga", 0.0045, 0.9979, 0.0927], ["Ga", 0.2585, 0.2345, 0.0929], ["Ga", 0.9997, 0.4999, 0.0981], ["Ga", 0.2521, 0.7496, 0.0986], ["Ga", 0.5066, 0.0016, 0.092], ["Ga", 0.7471, 0.2456, 0.0931], ["Ga", 0.506, 0.4967, 0.0964], ["Ga", 0.7455, 0.754, 0.0939], ["Sb", 0.1176, 0.3665, 0.0536], ["Sb", 0.3936, 0.1289, 0.0397], ["Sb", 0.1474, 0.8768, 0.0471], ["Sb", 0.3851, 0.6325, 0.054], ["Sb", 0.6223, 0.372, 0.0437], ["Sb", 0.8841, 0.1329, 0.041], ["Sb", 0.6456, 0.8908, 0.0427], ["Sb", 0.8892, 0.631, 0.0496], ["Ga", 0.9878, 0.2902, 0.9937], ["Ga", 0.3047, 0.9636, 0.9943], ["Ga", 0.0598, 0.7145, 0.0063], ["Ga", 0.2441, 0.5063, 0.018], ["Ga", 0.4549, 0.328, 0.9868], ["Ga", 0.815, 0.0038, 0.9806], ["Ga", 0.4911, 0.7774, 0.0065], ["Ga", 0.791, 0.4758, 0.008], ["O", 0.4826, 0.0098, 0.6485], ["O", 0.026, 0.7849, 0.7639], ["O", 0.2008, 0.043, 0.5221], ["Hf", 0.6714, 0.419, 0.5641], ["O", 0.3673, 0.2942, 0.5978], ["O", 0.0922, 0.9719, 0.8134], ["O", 0.2248, 0.9045, 0.7355], ["Hf", 0.0986, 0.606, 0.6524], ["O", 0.1858, 0.6234, 0.5985], ["Hf", 0.3283, 0.4356, 0.9213], ["O", 0.9938, 0.2728, 0.5321], ["O", 0.5313, 0.7669, 0.7311], ["O", 0.8949, 0.9393, 0.772], ["O", 0.7188, 0.7893, 0.534], ["Hf", 0.3583, 0.811, 0.7572], ["Hf", 0.5593, 0.4855, 0.8387], ["O", 0.4062, 0.4279, 0.861], ["O", 0.1607, 0.629, 0.8665], ["Hf", 0.6591, 0.156, 0.83], ["O", 0.8176, 0.3132, 0.6832], ["O", 0.6887, 0.4859, 0.8816], ["Hf", 0.268, 0.3772, 0.8172], ["O", 0.5161, 0.0762, 0.802], ["Hf", 0.2854, 0.5095, 0.7375], ["Hf", 0.6318, 0.1559, 0.5652], ["O", 0.3209, 0.9792, 0.8138], ["O", 0.4153, 0.0734, 0.8845], ["O", 0.4539, 0.1961, 0.7398], ["Hf", 0.4185, 0.7363, 0.9151], ["O", 0.933, 0.3389, 0.7555], ["O", 0.3146, 0.9078, 0.6028], ["O", 0.6392, 0.01, 0.8567], ["O", 0.9599, 0.5726, 0.9108], ["O", 0.668, 0.94, 0.7568], ["Hf", 0.8946, 0.8843, 0.5475], ["O", 0.4933, 0.2656, 0.665], ["O", 0.5211, 0.4378, 0.5299], ["O", 0.2308, 0.7755, 0.8042], ["Hf", 0.5125, 0.8646, 0.6814], ["Hf", 0.6169, 0.7577, 0.7866], ["O", 0.1089, 0.3115, 0.8225], ["O", 0.9833, 0.6787, 0.6165], ["Hf", 0.5017, 0.351, 0.7436], ["Hf", 0.9472, 0.0721, 0.8318], ["O", 0.11, 0.932, 0.8965], ["O", 0.3838, 0.8434, 0.9712], ["O", 0.0146, 0.4554, 0.6373], ["O", 0.823, 0.4012, 0.5835], ["Hf", 0.2075, 0.8918, 0.8471], ["Hf", 0.0594, 0.6791, 0.5581], ["O", 0.2318, 0.5047, 0.6744], ["O", 0.413, 0.2779, 0.9339], ["O", 0.8818, 0.9359, 0.8593], ["Hf", 0.1035, 0.1635, 0.5502], ["O", 0.4199, 0.446, 0.7026], ["Hf", 0.9777, 0.8534, 0.6481], ["O", 0.1452, 0.5943, 0.9896], ["O", 0.5372, 0.6962, 0.96], ["O", 0.4987, 0.4554, 0.9497], ["Hf", 0.6097, 0.718, 0.5711], ["O", 0.0311, 0.5573, 0.7093], ["O", 0.0764, 0.9793, 0.6814], ["Hf", 0.5827, 0.0725, 0.7424], ["Hf", 0.6686, 0.261, 0.6595], ["O", 0.4024, 0.4416, 0.7811], ["O", 0.2632, 0.263, 0.661], ["O", 0.6621, 0.5739, 0.5826], ["Hf", 0.4147, 0.2274, 0.8754], ["O", 0.0187, 0.776, 0.8514], ["Hf", 0.3279, 0.6313, 0.5658], ["Hf", 0.3984, 0.1594, 0.638], ["Hf", 0.1912, 0.9299, 0.5634], ["O", 0.1882, 0.1176, 0.7497], ["O", 0.7463, 0.5416, 0.9586], ["O", 0.0138, 0.5128, 0.5431], ["O", 0.1936, 0.5273, 0.7926], ["O", 0.1332, 0.0562, 0.6006], ["O", 0.4749, 0.1211, 0.5808], ["O", 0.5672, 0.2681, 0.8567], ["O", 0.8186, 0.7823, 0.9148], ["O", 0.7459, 0.159, 0.6131], ["O", 0.7807, 0.7443, 0.7574], ["Hf", 0.9777, 0.3807, 0.5787], ["O", 0.6626, 0.1118, 0.6855], ["Hf", 0.4766, 0.9487, 0.5866], ["O", 0.1277, 0.7771, 0.6619], ["O", 0.4445, 0.9746, 0.732], ["O", 0.5493, 0.8422, 0.8928], ["O", 0.4698, 0.6909, 0.5458], ["O", 0.2193, 0.0417, 0.9593], ["O", 0.9529, 0.9707, 0.9525], ["Hf", 0.0817, 0.2545, 0.7619], ["O", 0.8702, 0.9789, 0.6779], ["O", 0.0534, 0.2635, 0.6958], ["O", 0.6787, 0.8861, 0.6754], ["Hf", 0.0697, 0.9648, 0.7527], ["O", 0.9399, 0.6293, 0.7993], ["O", 0.6377, 0.3667, 0.7085], ["O", 0.6154, 0.1088, 0.5015], ["O", 0.932, 0.3565, 0.8831], ["O", 0.3115, 0.6052, 0.9255], ["O", 0.0545, 0.2276, 0.9473], ["O", 0.8462, 0.8985, 0.6068], ["O", 0.5381, 0.8096, 0.617], ["O", 0.5846, 0.6099, 0.8024], ["O", 0.2305, 0.2679, 0.5299], ["O", 0.9849, 0.0237, 0.5301], ["O", 0.6466, 0.9935, 0.583], ["Hf", 0.109, 0.6623, 0.8107], ["O", 0.992, 0.1181, 0.773], ["O", 0.8478, 0.9096, 0.4859], ["Hf", 0.954, 0.3998, 0.6934], ["Hf", 0.9674, 0.8352, 0.909], ["Hf", 0.0809, 0.3033, 0.8878], ["Hf", 0.8904, 0.8058, 0.8122], ["Hf", 0.7089, 0.8866, 0.891], ["O", 0.6298, 0.3983, 0.7876], ["O", 0.3181, 0.4065, 0.9848], ["Hf", 0.7962, 0.8876, 0.723], ["O", 0.8996, 0.768, 0.6917], ["O", 0.7304, 0.7987, 0.8323], ["O", 0.0764, 0.2513, 0.6058], ["O", 0.223, 0.7664, 0.537], ["O", 0.0554, 0.7463, 0.9488], ["Hf", 0.4742, 0.9518, 0.8513], ["O", 0.8181, 0.1632, 0.838], ["O", 0.3422, 0.8479, 0.8799], ["Hf", 0.7619, 0.3562, 0.7502], ["O", 0.321, 0.6615, 0.7424], ["O", 0.1074, 0.6408, 0.4929], ["O", 0.3814, 0.5024, 0.6001], ["Hf", 0.3409, 0.1006, 0.7715], ["O", 0.6844, 0.1959, 0.7672], ["O", 0.6099, 0.309, 0.601], ["O", 0.4629, 0.9347, 0.5261], ["O", 0.704, 0.2804, 0.5276], ["O", 0.8267, 0.5021, 0.7266], ["Hf", 0.7412, 0.0047, 0.6381], ["O", 0.2741, 0.065, 0.6634], ["O", 0.5108, 0.6165, 0.8834], ["Hf", 0.3614, 0.3821, 0.5461], ["O", 0.3414, 0.2248, 0.8133], ["Hf", 0.0816, 0.0623, 0.9336], ["O", 0.2213, 0.3485, 0.754], ["Hf", 0.3473, 0.4024, 0.6492], ["Hf", 0.135, 0.1609, 0.6554], ["Hf", 0.8479, 0.4662, 0.9131], ["O", 0.932, 0.7398, 0.5291], ["Hf", 0.1188, 0.5985, 0.9236], ["O", 0.4758, 0.8283, 0.8052], ["Hf", 0.2347, 0.9049, 0.6717], ["O", 0.29, 0.5203, 0.5268], ["O", 0.0485, 0.1378, 0.8756], ["Hf", 0.6002, 0.5633, 0.9325], ["O", 0.153, 0.4379, 0.9208], ["O", 0.883, 0.3882, 0.9718], ["Hf", 0.9101, 0.6428, 0.7384], ["O", 0.257, 0.3078, 0.8799], ["O", 0.3603, 0.8104, 0.6846], ["O", 0.0483, 0.8535, 0.5808], ["O", 0.7238, 0.9884, 0.9388], ["O", 0.3837, 0.3476, 0.4828]]}, "structure_after_r2scan": {"lattice_angstrom": [[12.272, 0.0, 0.0], [0.0, 12.272, 0.0], [0.0, 0.0, 32.072]], "sites_fractional": [["Ga", 0.9672, 0.9995, 0.4716], ["Ga", 0.2583, 0.2605, 0.4736], ["Ga", 0.0206, 0.5208, 0.4827], ["Ga", 0.2136, 0.7347, 0.4773], ["Ga", 0.5151, 0.0071, 0.4802], ["Ga", 0.7001, 0.2245, 0.4748], ["Ga", 0.4799, 0.4594, 0.4732], ["Ga", 0.7567, 0.7844, 0.4748], ["Sb", 0.1187, 0.3797, 0.4322], ["Sb", 0.3699, 0.1141, 0.433], ["Sb", 0.1149, 0.881, 0.4307], ["Sb", 0.3718, 0.625, 0.4364], ["Sb", 0.6191, 0.3697, 0.4238], ["Sb", 0.8624, 0.1413, 0.4292], ["Sb", 0.6156, 0.8788, 0.4269], ["Sb", 0.8668, 0.6235, 0.4366], ["Ga", 0.9998, 0.2549, 0.3825], ["Ga", 0.2477, 0.9969, 0.3826], ["Ga", 0.9943, 0.745, 0.3845], ["Ga", 0.2501, 0.502, 0.3842], ["Ga", 0.4882, 0.2391, 0.3816], ["Ga", 0.7497, 0.0014, 0.3821], ["Ga", 0.493, 0.7444, 0.3833], ["Ga", 0.7535, 0.503, 0.3828], ["Sb", 0.125, 0.125, 0.3348], ["Sb", 0.375, 0.375, 0.3348], ["Sb", 0.125, 0.625, 0.3348], ["Sb", 0.375, 0.875, 0.3348], ["Sb", 0.625, 0.125, 0.3348], ["Sb", 0.875, 0.375, 0.3348], ["Sb", 0.625, 0.625, 0.3348], ["Sb", 0.875, 0.875, 0.3348], ["Ga", 0.0, 0.0, 0.287], ["Ga", 0.25, 0.25, 0.287], ["Ga", 0.0, 0.5, 0.287], ["Ga", 0.25, 0.75, 0.287], ["Ga", 0.5, 0.0, 0.287], ["Ga", 0.75, 0.25, 0.287], ["Ga", 0.5, 0.5, 0.287], ["Ga", 0.75, 0.75, 0.287], ["Sb", 0.125, 0.375, 0.2391], ["Sb", 0.375, 0.125, 0.2391], ["Sb", 0.125, 0.875, 0.2391], ["Sb", 0.375, 0.625, 0.2391], ["Sb", 0.625, 0.375, 0.2391], ["Sb", 0.875, 0.125, 0.2391], ["Sb", 0.625, 0.875, 0.2391], ["Sb", 0.875, 0.625, 0.2391], ["Ga", 0.0, 0.25, 0.1913], ["Ga", 0.25, 0.0, 0.1913], ["Ga", 0.0, 0.75, 0.1913], ["Ga", 0.25, 0.5, 0.1913], ["Ga", 0.5, 0.25, 0.1913], ["Ga", 0.75, 0.0, 0.1913], ["Ga", 0.5, 0.75, 0.1913], ["Ga", 0.75, 0.5, 0.1913], ["Sb", 0.125, 0.125, 0.1435], ["Sb", 0.375, 0.375, 0.1435], ["Sb", 0.125, 0.625, 0.1435], ["Sb", 0.375, 0.875, 0.1435], ["Sb", 0.625, 0.125, 0.1435], ["Sb", 0.875, 0.375, 0.1435], ["Sb", 0.625, 0.625, 0.1435], ["Sb", 0.875, 0.875, 0.1435], ["Ga", 0.003, 0.0011, 0.0928], ["Ga", 0.2573, 0.2354, 0.0931], ["Ga", 0.9988, 0.5001, 0.0987], ["Ga", 0.2518, 0.7505, 0.0991], ["Ga", 0.5067, 0.0048, 0.0914], ["Ga", 0.7475, 0.2454, 0.0926], ["Ga", 0.5072, 0.4966, 0.0964], ["Ga", 0.7453, 0.7554, 0.0943], ["Sb", 0.1179, 0.3696, 0.0537], ["Sb", 0.3909, 0.1316, 0.0386], ["Sb", 0.1458, 0.8789, 0.0484], ["Sb", 0.3857, 0.6342, 0.0543], ["Sb", 0.623, 0.3737, 0.043], ["Sb", 0.885, 0.1353, 0.0405], ["Sb", 0.647, 0.8919, 0.0418], ["Sb", 0.8874, 0.6312, 0.0504], ["Ga", 0.987, 0.2953, 0.994], ["Ga", 0.2994, 0.9639, 0.9953], ["Ga", 0.0543, 0.7179, 0.0088], ["Ga", 0.242, 0.5116, 0.0186], ["Ga", 0.4562, 0.3386, 0.9867], ["Ga", 0.8097, 0.0032, 0.9814], ["Ga", 0.4889, 0.7799, 0.0071], ["Ga", 0.7902, 0.4795, 0.0077], ["O", 0.479, 0.017, 0.6479], ["O", 0.0083, 0.7599, 0.7699], ["O", 0.1942, 0.0472, 0.5225], ["Hf", 0.6666, 0.4248, 0.5638], ["O", 0.3606, 0.3028, 0.5992], ["O", 0.0741, 0.96, 0.8132], ["O", 0.2187, 0.9223, 0.7358], ["Hf", 0.092, 0.6106, 0.6524], ["O", 0.1772, 0.6268, 0.5984], ["Hf", 0.3311, 0.4453, 0.9212], ["O", 0.9848, 0.2739, 0.5328], ["O", 0.5327, 0.7752, 0.7297], ["O", 0.9024, 0.9485, 0.7617], ["O", 0.7116, 0.7915, 0.531], ["Hf", 0.3484, 0.8245, 0.7588], ["Hf", 0.5625, 0.4939, 0.8388], ["O", 0.4089, 0.4363, 0.8619], ["O", 0.1527, 0.7201, 0.8733], ["Hf", 0.6594, 0.165, 0.8304], ["O", 0.8154, 0.3115, 0.6836], ["O", 0.6919, 0.4971, 0.8811], ["Hf", 0.2694, 0.3902, 0.8199], ["O", 0.5129, 0.0821, 0.8022], ["Hf", 0.2878, 0.5213, 0.7401], ["Hf", 0.6256, 0.1621, 0.5641], ["O", 0.3156, 0.9807, 0.8129], ["O", 0.4111, 0.0811, 0.8845], ["O", 0.4543, 0.2035, 0.741], ["Hf", 0.4231, 0.7477, 0.9147], ["O", 0.9306, 0.3471, 0.7559], ["O", 0.3055, 0.9151, 0.6025], ["O", 0.6343, 0.0222, 0.8576], ["O", 0.9709, 0.5887, 0.9106], ["O", 0.6728, 0.9459, 0.7571], ["Hf", 0.8848, 0.8831, 0.5448], ["O", 0.4917, 0.2696, 0.666], ["O", 0.5148, 0.4411, 0.531], ["O", 0.2192, 0.7814, 0.8005], ["Hf", 0.5034, 0.8692, 0.6802], ["Hf", 0.6133, 0.7663, 0.7854], ["O", 0.11, 0.3232, 0.8254], ["O", 0.9734, 0.6808, 0.6163], ["Hf", 0.5003, 0.3578, 0.7434], ["Hf", 0.951, 0.0836, 0.8363], ["O", 0.0936, 0.9352, 0.894], ["O", 0.3819, 0.8465, 0.972], ["O", 0.012, 0.4603, 0.6365], ["O", 0.8166, 0.4047, 0.586], ["Hf", 0.2025, 0.882, 0.849], ["Hf", 0.0532, 0.6804, 0.5564], ["O", 0.2281, 0.5166, 0.6769], ["O", 0.4178, 0.287, 0.9343], ["O", 0.8739, 0.948, 0.8588], ["Hf", 0.0962, 0.167, 0.5507], ["O", 0.4157, 0.4535, 0.7037], ["Hf", 0.9612, 0.8416, 0.6435], ["O", 0.1473, 0.6044, 0.9895], ["O", 0.5382, 0.7034, 0.9602], ["O", 0.5002, 0.4669, 0.9512], ["Hf", 0.6027, 0.7253, 0.5695], ["O", 0.0218, 0.5607, 0.7078], ["O", 0.0765, 0.0092, 0.6852], ["Hf", 0.5844, 0.0755, 0.7421], ["Hf", 0.6666, 0.2642, 0.6589], ["O", 0.4035, 0.4487, 0.7822], ["O", 0.259, 0.2721, 0.6627], ["O", 0.6553, 0.5816, 0.581], ["Hf", 0.4159, 0.235, 0.8761], ["O", 0.9648, 0.7536, 0.8505], ["Hf", 0.3207, 0.6356, 0.5654], ["Hf", 0.3942, 0.1686, 0.6378], ["Hf", 0.1808, 0.9335, 0.563], ["O", 0.1869, 0.1355, 0.7542], ["O", 0.7491, 0.5505, 0.9588], ["O", 0.0075, 0.5143, 0.5428], ["O", 0.2029, 0.5427, 0.8024], ["O", 0.1249, 0.0582, 0.6012], ["O", 0.4691, 0.1289, 0.5802], ["O", 0.5685, 0.2762, 0.8575], ["O", 0.8087, 0.7982, 0.9203], ["O", 0.74, 0.1612, 0.6121], ["O", 0.782, 0.7505, 0.7602], ["Hf", 0.9705, 0.3836, 0.5786], ["O", 0.6621, 0.1157, 0.6854], ["Hf", 0.4675, 0.9558, 0.586], ["O", 0.1161, 0.7889, 0.6613], ["O", 0.4443, 0.9815, 0.7328], ["O", 0.5472, 0.8535, 0.8936], ["O", 0.463, 0.694, 0.5453], ["O", 0.211, 0.0359, 0.9595], ["O", 0.9461, 0.9736, 0.9529], ["Hf", 0.0792, 0.2749, 0.7644], ["O", 0.8673, 0.9744, 0.6718], ["O", 0.0529, 0.2733, 0.6974], ["O", 0.6701, 0.894, 0.675], ["Hf", 0.0736, 0.0019, 0.7526], ["O", 0.9567, 0.5769, 0.7971], ["O", 0.6353, 0.3693, 0.7083], ["O", 0.6145, 0.1129, 0.501], ["O", 0.936, 0.3679, 0.8861], ["O", 0.3102, 0.6166, 0.9238], ["O", 0.0583, 0.2335, 0.9486], ["O", 0.8285, 0.8896, 0.6033], ["O", 0.5288, 0.8155, 0.6161], ["O", 0.5871, 0.6174, 0.8022], ["O", 0.2236, 0.2713, 0.5312], ["O", 0.9787, 0.0235, 0.5299], ["O", 0.6381, 0.9985, 0.5813], ["Hf", 0.0896, 0.6675, 0.8144], ["O", 0.9928, 0.1369, 0.7792], ["O", 0.8442, 0.9095, 0.4834], ["Hf", 0.9487, 0.4049, 0.6921], ["Hf", 0.9605, 0.8275, 0.9081], ["Hf", 0.0846, 0.3138, 0.89], ["Hf", 0.8766, 0.8341, 0.8093], ["Hf", 0.7055, 0.9012, 0.892], ["O", 0.6291, 0.4037, 0.7875], ["O", 0.3163, 0.4147, 0.984], ["Hf", 0.7956, 0.887, 0.7187], ["O", 0.8924, 0.7658, 0.6916], ["O", 0.7211, 0.8146, 0.8324], ["O", 0.0685, 0.2554, 0.6065], ["O", 0.2157, 0.7697, 0.5373], ["O", 0.05, 0.7578, 0.9525], ["Hf", 0.4701, 0.9608, 0.8509], ["O", 0.8176, 0.1703, 0.841], ["O", 0.3421, 0.8586, 0.8803], ["Hf", 0.7599, 0.3591, 0.7496], ["O", 0.326, 0.6712, 0.7443], ["O", 0.1038, 0.6422, 0.4933], ["O", 0.3727, 0.5106, 0.6011], ["Hf", 0.3441, 0.1086, 0.7739], ["O", 0.6844, 0.1987, 0.7679], ["O", 0.606, 0.3151, 0.601], ["O", 0.463, 0.9374, 0.5258], ["O", 0.6993, 0.2876, 0.5274], ["O", 0.8187, 0.5011, 0.7251], ["Hf", 0.7333, 0.0061, 0.6353], ["O", 0.2713, 0.0743, 0.6626], ["O", 0.512, 0.6253, 0.8834], ["Hf", 0.3552, 0.3868, 0.5464], ["O", 0.3417, 0.2343, 0.8145], ["Hf", 0.0747, 0.0625, 0.9342], ["O", 0.2155, 0.369, 0.7565], ["Hf", 0.3399, 0.4121, 0.6505], ["Hf", 0.1294, 0.1676, 0.6563], ["Hf", 0.8557, 0.4838, 0.9132], ["O", 0.9242, 0.7383, 0.5277], ["Hf", 0.1328, 0.6235, 0.9248], ["O", 0.4727, 0.8345, 0.8053], ["Hf", 0.2233, 0.917, 0.6717], ["O", 0.2836, 0.5241, 0.5268], ["O", 0.0533, 0.1473, 0.8773], ["Hf", 0.6032, 0.5718, 0.9322], ["O", 0.1576, 0.4615, 0.9143], ["O", 0.8871, 0.3986, 0.9721], ["Hf", 0.9069, 0.6358, 0.744], ["O", 0.2601, 0.3149, 0.8824], ["O", 0.3487, 0.8234, 0.6866], ["O", 0.0375, 0.8537, 0.5793], ["O", 0.7178, 0.0061, 0.939], ["O", 0.3809, 0.3464, 0.4846]]}, "definitions": "The barrier for holes is the channel's valence edge less the insulator's, and that for electrons is the insulator's conduction edge less the channel's. By our own rule, the glass's valence edge passes over one filled level for every 20 anions, which in oxides usually puts it 0.2 to 0.7 eV under the highest, and with nitrogen can put it further. Its conduction edge passes over up to as many empty levels that are spread over fewer than ten atoms.", "run_times": ["r²SCAN and HSE06 on the channel's crystal in our DFT code (8 atoms): 64 s on 16 vCPUs (AMD EPYC).", "melt, quench and vibrations of the glass with PET-MAD, 6 runs (99 atoms): 858 to 1,550 s each on 4 vCPUs (AMD EPYC, Intel Xeon).", "r²SCAN relaxation of the glass in our DFT code, 6 runs (99 atoms): 121 to 575 s each on 16 vCPUs (AMD EPYC, Intel Xeon).", "levels of the glass in our DFT code, once with HSE06 and twice with dielectric-dependent PBE0, 6 runs (99 atoms): 457 to 883 s each on 16 vCPUs (AMD EPYC, Intel Xeon).", "melt and quench of the insulator on the channel with PET-MAD, 10 runs (250 atoms): 523 to 1,205 s each on 16 vCPUs (AMD EPYC, Intel Xeon).", "r²SCAN relaxation of the stack in our DFT code, 10 runs (250 atoms): 425 to 1,038 s each on 16 vCPUs (AMD EPYC, Intel Xeon)."]}